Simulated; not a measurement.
{"formula": "SnS2", "space_group": "P-3m1", "property": "the gap and the moments in HISS, a hybrid with two range separations", "method": {"name": "a middle-range hybrid, starting from the crystal as relaxed in r²SCAN+rVV10", "program": "dft", "run_in": "HISS", "in_general": "HISS has exact exchange only at middle range (Lucero et al., 2012). Spin–orbit coupling and zero-point motion are left out. Allowing for those, in our tests it usually beat HSE06 in main-group semiconductors above 1.5 eV (tetrahedral ones mostly within 0.3), copper and silver halides, and wide-gap ionic crystals, though there it stays too narrow. Narrower gaps were too wide, and transition-metal oxides' by up to 3 eV. The DFT code gives the levels and the moments, and our own scripts find the band edges among them.", "caveats": ["The authors of HISS fitted its three parameters partly to the band gaps of a small set of solids, and this crystal may have been among them."]}, "notes": ["The DFT code calculated the crystal as relaxed in r²SCAN+rVV10, with no atom moved, in HISS, which has exact exchange only at middle range, on PBE: at most 36%, where two electrons are 0.8 Å apart, and none where they meet or are far apart."], "values": {"band_gap_by_HISS_in_eV": 2.68, "excess_of_the_least_direct_gap_over_the_band_gap_by_HISS_in_eV": 0.39}, "structure": {"cell": {"a": 3.661, "c": 5.965}, "sites": [["Sn", "1a", 0, 0, 0], ["S", "2d", "1/3", "2/3", 0.2455]], "relaxed_in": "r²SCAN+rVV10", "starting_structure": "a measured one from the Crystallography Open Database"}, "notes_on_the_results": {"notes": ["Band gap (HISS): 2.68 eV, indirect, from a point near k = (0.09, 0.09, 0) to a point near k = (0, 0.47, 0.31). The least direct gap is 3.07 eV, at a point near k = (0, 0.46, 0.24). r²SCAN+rVV10's own gap is 1.73 eV, and its least direct gap is 2.20 eV. Here k is in the reciprocal axes of the conventional cell."]}, "run_times": {"this_calculation": ["HISS single point with band energies, 2 runs (3 atoms, 196 k-points): 12 s (bands at 1 k-point) and 22 s (bands at 6 k-points) on 16 vCPUs."]}}